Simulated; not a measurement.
{"formula": "Ni6ZnAl", "space_group": "P4/mmm", "property": "magnetic moments under pressure", "method": {"name": "r²SCAN, from cells of slightly less and more volume with the shape and atoms relaxed, at 0 K", "program": "dft", "known_error": "In our tests of r²SCAN on three strongly magnetic metals, the net moment's fall with pressure was within 12% of the measured one in two of them, but three times too small in YFe₂, and in 29 crystals whose d ln m/d ln V was 1 or more, another meta-GGA found no magnetic order in half, and typically differed by a factor of two in the rest."}, "notes": ["The remaining notes are on the crystal's structure and ground state.", "r²SCAN can give a metal moments that are too large, or that the real one lacks, and can choose the wrong order."], "values": {"log_moment_slope_with_log_volume": 0.88, "hydrostatic_bulk_modulus_GPa": 198}, "structure": {"cell": {"a": 3.528, "c": 7.067}, "sites": [["Ni", "1a", 0, 0, 0], ["Ni", "1b", 0, 0, 0.5], ["Ni", "4i", 0, 0.5, 0.2511], ["Zn", "1c", 0.5, 0.5, 0], ["Al", "1d", 0.5, 0.5, 0.5]], "relaxed_in": "r²SCAN", "starting_structure": "a calculated one from the Alexandria database"}, "ground_state": {"method": "r²SCAN", "program": "dft", "energy_above_hull_meV_per_atom": 11, "magnetic_order": "ferromagnetic"}, "notes_on_the_results": {"notes": ["With 2% less and more volume (steps of 0.02 in ln V), and the shape and atoms relaxed, in the same magnetic order, the pressure changes by +4.14 and −3.77 GPa, which is a bulk modulus of 198 GPa. Each 1% of volume changes a by 0.33% and c by 0.33%.", "The integral of the spin density's size, which is 0.40 μB per atom, changes by −1.75% when squeezed and by +1.78% when stretched, so d ln m/d ln V is 0.88. The net moment changes by −0.026 and +0.026 μB per formula unit."]}, "run_times": {"this_property": ["r²SCAN relaxation in a fixed cell, 7 runs (8 atoms, 968 k-points, spin-polarised): from 6 s to 20 s (both of those: 1 step) on 16 vCPUs, summing to 73 s."]}}